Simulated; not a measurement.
{"formula": "SbF3", "space_group": "Ama2", "property": "relaxed structure and ground state", "method": {"name": "PBE0", "program": "dft", "in_general": "The crystal is relaxed with density functional theory in a plane-wave PAW code, using PBE0, a hybrid functional with a quarter of exact exchange, with spin. DFT starts from a learned potential's guess (PET-MAD or PET-OMat) where that lies near the starting structure, and from the starting structure too where the guess goes far. A few collinear magnetic orders are tried wherever a moment survives, and the relaxation keeps the starting symmetry unless such an order lowers it. All this is at 0 K, for perfectly ordered crystals, without zero-point energy, spin–orbit coupling, a Hubbard U or long-range dispersion forces. Here r²SCAN relaxes each crystal first and searches its magnetic orders. PBE0 then relaxes it again on a coarser k-mesh, and its energy is corrected to the usual mesh by the change that r²SCAN shows between the two. In HSE06, where we tested it, that leaves an error of about 2 meV per atom in an insulator, and up to 20 in a metal. Where both functionals give a crystal no moments and a gap of over 0.15 eV, and r²SCAN shows that the coarser mesh displaces its structure, that is corrected in the same way."}, "structure": {"cell": {"a": 7.165, "b": 7.725, "c": 5.153}, "sites": [["Sb", "4b", 0.25, 0.2161, 0], ["F", "4b", 0.25, 0.4461, 0.1479], ["F", "8c", 0.0653, 0.2947, 0.7476]], "relaxed_in": "PBE0", "starting_structure": "a measured one from the Crystallography Open Database", "before_relaxation": {"space_group": "Ama2", "cell": {"a": 7.26, "b": 7.46, "c": 4.95}, "sites": [["Sb", "4b", 0.25, 0.2138, 0], ["F", "4b", 0.25, 0.4474, 0.153], ["F", "8c", 0.0685, 0.294, 0.7398]]}}, "values": {"volume_Å3_per_atom": 17.82, "density_g_per_cm3": 4.16, "formation_energy_eV_per_atom": -2.392, "band_gap_eV": 6.5, "least_direct_gap_eV": 6.94, "magnetic_order": "none"}, "measured": ["Measured at an unlisted temperature: a = 7.260 Å, b = 7.460 Å and c = 4.950 Å (Journal of the Chemical Society A: Inorganic, Physical, Theoretical, page 2751, 1970; COD 1527327). The relaxed volume is 6.4% larger. In the measured cell, the relaxed fractional coordinates put every atom within 0.04 Å of its measured place."], "notes_on_the_results": {"notes": ["Relaxed SbF₃: space group Ama2, 8 atoms in the primitive cell, 17.82 Å³ per atom, 4.16 g/cm³", "Neighbours: Sb has 6 F (3 at 1.93 to 1.95 and 3 at 2.60 to 2.76 Å) [SbF₃ trigonal pyramid]. F1 has 2 Sb at 1.93 and 2.76 Å (162° apart). F2 has 2 Sb at 1.95 and 2.60 Å (155° apart).", "The strongest bonds, judged by their lengths, form separate SbF₃ groups, and the shortest contact between those is Sb–F at 2.60 Å.", "Formation energy: −2.392 eV per atom, from rhombohedral Sb (space group R-3m) and F₂ molecules.", "Magnetism: no moments.", "r²SCAN had relaxed the crystal to 16.41 Å³ per atom.", "Band gap (PBE0): 6.50 eV, indirect, from the zone-boundary point k = (0, 1, 0) to Γ. The least direct gap is 6.94 eV, at the zone-boundary point k = (0, 1, 0). On this structure r²SCAN's gap is 5.02 eV, and its least direct gap is 5.42 eV. Here k is in the reciprocal axes of the conventional cell."]}, "run_times": {"this_calculation": ["r²SCAN single point, 3 runs (8 atoms): from 4 s (32 k-points) to 12 s (96 k-points, spin-polarised) on 4 vCPUs (AMD EPYC), summing to 25 s.", "r²SCAN relaxation (8 atoms, 96 k-points, 9 steps): 18 s on 4 vCPUs (AMD EPYC).", "r²SCAN relaxation (8 atoms, 288 k-points, 2 steps): 8 s on 16 vCPUs (Intel Xeon).", "PBE0 relaxation (8 atoms, 32 k-points, 9 steps): 47 s on 16 vCPUs (Intel Xeon).", "r²SCAN single point with band energies, 2 runs (8 atoms, 60 k-points): 5 s (bands at 14 k-points) and 11 s (bands at 98 k-points) on 4 vCPUs (AMD EPYC).", "PBE0 single point with band energies (8 atoms, 48 k-points, bands at 2 k-points): 8 s on 16 vCPUs (AMD EPYC).", "Together these used 21 vCPU-minutes."]}}